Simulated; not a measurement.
{"reaction": "Ru(EtCp)(dmpd) → Ru(dmpd) + EtCp", "what": "Loss of EtCp from (2,4-dimethylpentadienyl)(ethylcyclopentadienyl)ruthenium (DER) as a radical, in the gas", "ligands": {"EtCp": "ethylcyclopentadienyl", "dmpd": "2,4-dimethylpentadienyl"}, "about": "Each species is calculated as one uncharged molecule in vacuum, in its lowest form found, whatever its form in a real solid, liquid or vapour. Molecules are chosen to fill series, and some have never been made.", "series": ["Loss of X from Ru(dmpd)X as a radical, in the gas"], "method": {"program": "The DFT code, in Gaussian basis sets, with all electrons and scalar relativity (X2C).", "structures": "Shapes, conformers and spins were searched with the learned potential OrbMol-v2. The lowest few of each spin were then relaxed in PBE0-D3(BJ), which also gave the harmonic vibrations. That used x2c-TZVPPall on C and H, and the energies' basis on other atoms.", "energies": "Single points on those structures, each with a search for lower electronic states, in x2c-TZVPPall (quadruple zeta from K on) with added diffuse functions, and with no counterpoise correction. Open shells are unrestricted, and so is a singlet where that lowers it. Each species has the spin that is lowest in ωB97M-V, which is the main method. ωB97M(2) is a double hybrid. Its second-order term can fail badly for a partly filled d shell, above all in the first row.", "CCSD(T)": "On restricted Hartree–Fock orbitals, in x2c-TZVPPall, plus MP2's change on going to x2c-QZVPPall with added diffuse functions. Hf to Hg instead have cc-pwCVTZ-PP and cc-pwCVQZ-PP, with core potentials. The valence is correlated, with any shells just under it, and the rest is frozen. It isn't extrapolated to a complete basis.", "thermal_terms": "An ideal gas at 1 bar, of rigid rotors with PBE0-D3(BJ)'s unscaled harmonic vibrations. The entropy of modes under about 100 cm⁻¹ is damped by Grimme's formula. Only one conformer counts, so entropies and free energies of floppy molecules are rough. All the methods share these terms, and the spin–orbit shift.", "charges_and_bond_orders": "Intrinsic charges and spin populations come from the DFT code's own form of intrinsic atomic orbitals, and bond orders are Wiberg–Mayer indices in similar orbitals.", "spin_orbit_coupling": "Its shift is that of self-consistent two-component PBE0, in a triple-zeta basis with spin–orbit core potentials on heavy atoms. A light degenerate radical has its first-order lowering instead, and a free F, Cl or Br atom has its hydride's shift plus that lowering (an atom's from the DFT code's built-in PBE atom)."}, "check_against_measurements": "This reaction counts as unchecked, as the check had too few cases like it. On 30 measured transition metals' bond enthalpies (nearly all to F, Cl or methyl, and none of them to Zr or Hf), ωB97M-V is off by a mean of 18 kJ/mol (4.8%), and passes the marks that were set beforehand.", "check_of_the_search": "Of 139 random reactions that were searched again, with 2.5 times the effort and other random starts, 0 of 263 species and 2 of 32 saddles came out over 4 kJ/mol lower. The largest fall in a barrier was 41 kJ/mol (13%). The reaction enthalpies moved by a mean of 0.1 kJ/mol (0.04%). That leaves out 1 whose repeat hadn't ended.", "doubts": ["Some of these results are doubtful; see the notes after them."], "products_less_reactants": {"enthalpy_at_298_K_kJ_per_mol": {"ωB97M-V": 527.8, "PBE0-D3(BJ)": 512.8, "r²SCAN-D4": 503.0, "ωB97M(2)": 578.1, "CCSD(T)": 556.6}, "agreement": "The 5 values agree on its sign. They span 75 kJ/mol, or 14% of ωB97M-V's.", "its_parts_kJ_per_mol": {"ωB97M-V electronic energy": 545.4, "spin–orbit shift": -1.0, "PBE0-D3(BJ) zero-point energy": -20.5, "heating to 298 K": 4.0}, "PBE0-D3(BJ)_entropy_at_298_K_J_per_mol_K": 236, "ωB97M-V_Gibbs_energy_at_1_bar_kJ_per_mol": {"298 K": 458, "500 K": 409, "700 K": 360}, "D3(BJ)_dispersion's_part_of_PBE0's_value_kJ_per_mol": 27.0}, "the_broken_bond_in_PBE0-D3(BJ)": {"ligand": "EtCp", "binds": "by 5 of its 5 possible donor atoms", "distances_Å": {"Ru–C": [2.184, 2.194, 2.194, 2.196, 2.214]}, "sum_of_those_bonds'_orders": 1.52, "ligand's_intrinsic_charge_e": -0.28, "ligand's_Bader_charge_e": -0.28, "electronic_energy_to_part_the_unrelaxed_fragments_kJ_per_mol": 569, "their_relaxation_afterwards_kJ_per_mol": {"the rest": -16, "the ligand": -21}}, "ceilings_on_the_rate": {"method": "A rough ceiling, as no path was searched: the equilibrium constant, times the rate at which the two products would rejoin if every collision of hard spheres 5 Å across did so, and at most kT/h. A barrier to rejoining, a change of spin or the need to line up makes the real rate lower, perhaps by powers of ten. It's the forward rate alone, in the high-pressure limit, so a small molecule at a reactor's pressure can be far slower, and a surface far faster. The rates aren't checked against measurements, and an error of 10 kJ/mol changes one 8-fold at 300 °C. The methods share their entropies, whose error can be tenfold too, and isn't in the spread.", "200 °C": {"log10_of_the_rate_per_s": {"ωB97M-V": -36.2, "PBE0-D3(BJ)": -34.5, "r²SCAN-D4": -33.4, "ωB97M(2)": -41.7, "CCSD(T)": -39.3}, "spread_across_methods_in_powers_of_ten": 8.3, "in_ωB97M-V": {"set_by": "the products' parting", "ΔH_kJ_per_mol": 527, "log10_of_the_prefactor_of_exp(−ΔH/RT)_per_s": 22.1}}, "300 °C": {"log10_of_the_rate_per_s": {"ωB97M-V": -26.0, "PBE0-D3(BJ)": -24.6, "r²SCAN-D4": -23.7, "ωB97M(2)": -30.6, "CCSD(T)": -28.6}, "spread_across_methods_in_powers_of_ten": 6.8, "in_ωB97M-V": {"set_by": "the products' parting", "ΔH_kJ_per_mol": 527, "log10_of_the_prefactor_of_exp(−ΔH/RT)_per_s": 22.0}}, "400 °C": {"log10_of_the_rate_per_s": {"ωB97M-V": -18.9, "PBE0-D3(BJ)": -17.7, "r²SCAN-D4": -16.9, "ωB97M(2)": -22.8, "CCSD(T)": -21.1}, "spread_across_methods_in_powers_of_ten": 5.8, "in_ωB97M-V": {"set_by": "the products' parting", "ΔH_kJ_per_mol": 526, "log10_of_the_prefactor_of_exp(−ΔH/RT)_per_s": 21.9}}}, "species": [{"species": "Ru(EtCp)(dmpd)", "name": "(2,4-dimethylpentadienyl)(ethylcyclopentadienyl)ruthenium (DER)", "formula": "C14H20Ru", "spin": "singlet", "spins_tried": ["singlet", "triplet", "quintet"], "starts_relaxed": {"by the learned potential": 50, "by DFT, until clearly higher": 10}, "in_PBE0-D3(BJ)": {"bonds_to_the_centre": [{"ligand": "EtCp", "count": 1, "binds": "by 5 of its 5 possible donor atoms", "distances_Å": {"Ru–C": [2.184, 2.194, 2.194, 2.196, 2.214]}, "sum_of_those_bonds'_orders": 1.52, "ligand's_intrinsic_charge_e": -0.28}, {"ligand": "dmpd", "count": 1, "binds": "by 5 of its 5 possible donor atoms", "distances_Å": {"Ru–C": [2.143, 2.145, 2.157, 2.158, 2.165]}, "sum_of_those_bonds'_orders": 2.08, "ligand's_intrinsic_charge_e": -0.38}], "angles_degrees": {"EtCp–Ru–dmpd": [174]}, "centre's_charge_e": {"intrinsic": 0.66, "Bader": 0.68}, "dipole_moment_D": 0.98, "highest_filled_level_eV": -5.67, "orbital_gap_eV": 5.46, "zero_point_energy_kJ_per_mol": 794.5, "entropy_at_298_K_J_per_mol_K": 512, "strongest_harmonic_infrared_bands_[cm⁻¹,km/mol]": [[820, 31], [3029, 32], [3039, 72], [3126, 64], [3135, 68]], "atoms_Å": "Ru 0.000 0.000 0.000; C -0.755 1.883 0.842; C -1.859 0.993 0.677; C -2.767 0.521 1.766; C -3.389 -0.841 1.517; C -1.957 0.697 -0.707; C -0.925 1.401 -1.398; C -0.184 2.142 -0.436; H -0.428 2.300 1.782; H -2.206 0.508 2.704; H -3.559 1.267 1.899; H -2.611 -1.591 1.367; H -4.023 -0.834 0.629; H -4.010 -1.144 2.361; H -2.685 0.043 -1.160; H -0.755 1.388 -2.463; H 0.648 2.797 -0.640; C 0.215 -1.853 -1.083; C 1.432 -1.118 -1.140; C 2.002 -0.680 -2.457; C 2.065 -0.649 0.047; C 1.511 -0.682 1.359; C 2.156 0.170 2.414; C 0.302 -1.384 1.628; H -0.303 -1.953 -2.033; H 0.102 -2.718 -0.447; H 1.209 -0.567 -3.197; H 2.696 -1.436 -2.837; H 2.540 0.266 -2.378; H 2.931 -0.011 -0.092; H 2.676 1.029 1.987; H 2.882 -0.421 2.982; H 1.409 0.532 3.120; H 0.166 -2.413 1.333; H -0.154 -1.153 2.588"}}, {"species": "Ru(dmpd)", "name": "(2,4-dimethylpentadienyl)ruthenium", "formula": "C7H11Ru", "spin": "doublet", "⟨S²⟩_in_ωB97M-V": 0.757, "spins_tried": ["doublet", "quartet", "sextet"], "electronic_energies_of_other_low_spins_over_this_one_kJ_per_mol": {"quartet": {"ωB97M-V": 29.6, "PBE0-D3(BJ)": 23.1, "r²SCAN-D4": 23.8, "ωB97M(2)": 49.8}}, "starts_relaxed": {"by the learned potential": 38, "by DFT, until clearly higher": 3}, "in_PBE0-D3(BJ)": {"bonds_to_the_centre": [{"ligand": "dmpd", "count": 1, "binds": "by 5 of its 5 possible donor atoms", "distances_Å": {"Ru–C": [2.037, 2.064, 2.111, 2.191, 2.217]}, "sum_of_those_bonds'_orders": 2.72, "ligand's_intrinsic_charge_e": -0.4}], "centre's_charge_e": {"intrinsic": 0.39, "Bader": 0.4}, "centre's_intrinsic_spin_population": 0.86, "dipole_moment_D": 1.85, "highest_filled_level_eV": -4.22, "orbital_gap_eV": 2.62, "zero_point_energy_kJ_per_mol": 417.2, "entropy_at_298_K_J_per_mol_K": 403, "strongest_harmonic_infrared_bands_[cm⁻¹,km/mol]": [[1016, 30], [3035, 64], [3060, 28], [3098, 24], [3123, 34]], "atoms_Å": "Ru 0.000 0.000 0.000; C -1.075 0.772 1.645; C -1.693 1.112 0.398; C -3.087 0.622 0.114; C -1.045 1.838 -0.669; C 0.339 2.012 -0.799; C 0.912 2.451 -2.113; C 1.204 1.616 0.296; H -1.667 0.120 2.282; H -0.471 1.477 2.204; H -3.301 -0.286 0.679; H -3.816 1.377 0.425; H -3.247 0.421 -0.947; H -1.643 2.010 -1.559; H 1.804 1.871 -2.359; H 1.222 3.500 -2.063; H 0.196 2.346 -2.929; H 1.105 2.084 1.271; H 2.253 1.491 0.016"}}, {"species": "EtCp", "name": "ethylcyclopentadienyl radical", "formula": "C7H9", "smiles": "CCC1=CC=C[CH]1", "spin": "doublet", "⟨S²⟩_in_ωB97M-V": 0.765}], "notes_on_the_results": {"doubts": ["ωB97M-V's reaction energy is 29 kJ/mol below CCSD(T)'s 574 (both electronic), so the main value is unsure.", "The reaction energy by ωB97M(2) lies 50 kJ/mol outside the range of ωB97M-V, PBE0-D3(BJ) and r²SCAN-D4. Either side may be wrong, as where one determinant describes a species badly."]}, "run_times": ["search over shapes, conformers and spins, with the learned potential OrbMol-v2, 3 runs (16 to 35 atoms): 31 to 412 s each on 4 vCPUs (AMD EPYC).", "PBE0-D3(BJ) relaxations and vibrations, in the DFT code (35 atoms): 1,211 s on 16 vCPUs (AMD EPYC).", "single points in four functionals, with PBE0's charges and bond orders, in the DFT code (35 atoms): 325 s on 16 vCPUs (AMD EPYC).", "PBE0-D3(BJ) relaxations and vibrations, in the DFT code, 2 runs (16 to 19 atoms): 40 to 634 s each on 8 vCPUs (AMD EPYC).", "single points in four functionals, with PBE0's charges and bond orders, in the DFT code, 3 runs (16 to 19 atoms): 56 to 343 s each on 8 vCPUs (AMD EPYC).", "PBE0 single points without and with spin–orbit coupling, in the DFT code (35 atoms): 20 s on 16 vCPUs (AMD EPYC).", "CCSD(T) in a triple-zeta basis, and MP2 in a quadruple-zeta one, in the DFT code, 2 runs (19 to 35 atoms): 127 to 172 s each on one H200.", "PBE0 single points without and with spin–orbit coupling, in the DFT code (19 atoms): 98 s on 8 vCPUs (AMD EPYC).", "PBE0 single points without and with spin–orbit coupling, in the DFT code (16 atoms): 65 s on 4 vCPUs (AMD EPYC).", "CCSD(T) in a triple-zeta basis, and MP2 in a quadruple-zeta one, in the DFT code (16 atoms): 399 s on 16 vCPUs (AMD EPYC).", "PBE0-D3(BJ) single points of the two unrelaxed fragments, in the DFT code (19 atoms): 19 s on 8 vCPUs (AMD EPYC)."]}